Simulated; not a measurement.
{"formula": "Eu4As2O", "space_group": "I4/mmm", "property": "optical response and colour of a metal", "method": {"name": "r²SCAN+rVV10", "program": "dft", "known_error": "In our tests on 21 metals, its reflectance near 633 nm missed the measured one by 4 percentage points in the median, but by 19 to 28 in copper, TiN and AuAl₂, and in an earlier test by 38 in VN."}, "notes": ["The spectrum is that of independent particles, without local fields or spin–orbit coupling. The free electrons' damping isn't calculated, but taken as 0.1 eV. The transitions between bands are smeared by 0.1 eV, and their lifetimes, which would smooth peaks and dips, are left out.", "A reflectance is a flat surface's at normal incidence, and the colour is that of its mirror reflection in daylight. They and ε are means over polarisations. The film is free-standing and has that mean ε, and the sunlight is AM1.5G. The sphere is far smaller than the wavelength, and a value for a range is a mean over photon energy. The dip is the lowest clear local minimum from 390 to 750 nm, and its place is only rough.", "These are the figures of the magnetic order that is given, and can change much with that order. The plasma energy and colour can be far off if the moments are false. r²SCAN+rVV10 misplaces the f levels of Eu, so the transitions from or to them are unreliable.", "The remaining notes are on the crystal's structure and ground state.", "r²SCAN can make the volume of a compound of divalent Eu 5% too small."], "caution": "Some of these results are doubtful; see the notes after them.", "structure": {"cell": {"a": 4.71, "c": 15.83}, "sites": [["Eu", "4c", 0, 0.5, 0], ["Eu", "4e", 0, 0, 0.1725], ["As", "4e", 0, 0, 0.3647], ["O", "2a", 0, 0, 0]], "relaxed_in": "r²SCAN+rVV10", "starting_structure": "a measured one from the Crystallography Open Database"}, "values": {"unscreened_plasma_energy_of_free_electrons_eV": null, "polarisation_of_plasmon_and_onset": "none, as they are those of the mean ε", "lowest_plasmon_eV": null, "interband_onset_eV": null, "reflectance_percent": {"450 nm": 31, "550 nm": 26, "633 nm": 24, "650 nm": 24}, "permittivity_at_633_nm": {"ε1": 6.6, "ε2": 4.1}, "dip_in_reflectance": {"wavelength_nm": 700, "reflectance_percent": 23}, "interband_ε2": {"0.5 eV": 17, "0.75 eV": 18, "1 eV": 13, "1.25 eV": 7.6, "1.5 eV": 5.4, "2 eV": 4.1, "3 eV": 8.6, "5 eV": 7.3}, "colour_CIELAB": {"L*": 58, "a*": 0, "b*": -7, "C*": 7}, "sunlight_absorbed_by_an_opaque_piece_percent": 69, "daylight_through_a_10_nm_film_percent": 60, "width_of_hyperbolic_range_eV": 0.0, "absorption_of_a_small_sphere_in_water_um2_per_um3": {"400 to 700 nm": 9.1, "700 to 1350 nm": 8.7}, "mean_interband_ε2_from_800_to_2500_nm": 12}, "ground_state": {"method": "r²SCAN+rVV10", "program": "dft", "energy_above_hull_meV_per_atom": 3, "magnetic_order": "ferromagnetic"}, "notes_on_the_results": {"notes": ["In this method it is a semimetal, whose few free carriers depend on how the Fermi level is smeared. Their plasma energy comes out about 0.5 eV, which is too rough to count as a value, and the plasmon gets none either.", "Up to 8 eV, the mean ε₂ of the transitions between bands has a local peak of 8.7 at 3.2 eV. It is already over 1 at 0.3 eV, the lowest energy that is looked at, so no onset is given.", "At 633 nm, depending on the polarisation, it reflects 26% across c and 21% along c, a contrast of 5 points.", "Between 0.5 and 5 eV, a small sphere of it in water absorbs with its most prominent peak at 1.32 eV, where its cross-section for each volume is 10 μm² per μm³ and ε is 2.9 + 6.2i for the polarisation that absorbs most. By 5 eV that cross-section has risen further, to 50. The sphere's plasmon needs ε₁ near −3.5 and a small ε₂.", "From 5.83 eV to 6.27 eV, ε₁ is negative for one polarisation and positive for another, and that is the widest of several such stretches. But to count as hyperbolic it has to be larger in size than ε₂ in both, and no such range is 0.05 eV wide. Within that stretch it comes nearest at 6.06 eV, where ε is −0.60 + 6.8i across c and 0.64 + 6.8i along c.", "The remaining notes are on the crystal's structure and ground state.", "Its volume ends 6% smaller than in the measured structure from which it began, which is beyond the usual error.", "r²SCAN puts europium's filled 4f states too high, which often closes a gap, and then makes its magnetic order unreliable. In that functional the crystal's electrons nearly fill whole bands, so the real one may well be a semiconductor.", "r²SCAN+rVV10 can choose the wrong magnetic order in a metal."]}, "run_times": {"this_property": ["r²SCAN+rVV10 single point with independent-particle optics (7 atoms, 512 k-points, 97 empty bands, spin-polarised): 17 min on 16 vCPUs (AMD EPYC)."]}}